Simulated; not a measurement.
{"title": "HF breaking the Si–O back bond of (*O)₂Si(OH)₂, with a second HF as the proton's relay, on α-quartz SiO₂(0001) with 9.7 geminal silanols per nm²", "sort": "cleavage of a back bond", "process": "chemical etching, by neutral molecules or atoms in a vacuum, with no ions, light or solvent", "equation": "(*O)₂Si(OH)₂ + HF(g) + HF(g) → (*O)SiF(OH)₂ + *OH + HF(g)", "notation": "A star marks an atom that is bound to the rest of the solid, a dot a dangling bond, and (g) one molecule or atom in the gas.", "surface": "α-quartz SiO₂(0001) with 9.7 geminal silanols per nm².", "molecules": ["HF, hydrogen fluoride"], "series": [{"series": "A molecule breaks one of a surface atom's bonds (the etchant: HF; the surface: α-quartz SiO₂(0001) with 9.7 geminal silanols per nm²; the site: 1; the bond: to *O (a back bond); the atom's end groups: (OH)₂; the atom's bonds to the solid: 2)", "what_changes": "the proton's relay", "here": "HF"}, {"series": "A molecule breaks one of a surface atom's bonds (the etchant: HF; the proton's relay: HF; the surface: α-quartz SiO₂(0001) with 9.7 geminal silanols per nm²; the site: 1; the bond: to *O (a back bond); the atom's bonds to the solid: 2)", "what_changes": "the atom's end groups", "here": "(OH)₂"}, {"series": "A molecule breaks one of a surface atom's bonds (the etchant: HF; the proton's relay: HF; the atom's end groups: (OH)₂; the atom's bonds to the solid: 2; the kind of bond: one to the solid)", "what_changes": "the surface and its site", "here": "α-quartz SiO₂(0001) with 9.7 geminal silanols per nm²; site 1; (*O)₂Si(OH)₂; bond to *O (a back bond)"}], "method": {"slab": "The slab was cut from the bulk crystal, with five planes of Si. Its lowest layers are held at the bulk's places, and their cut bonds are capped with OH. Its top was annealed with the learned potential PET-MAD-S 1.6, and r²SCAN+rVV10 then chose among several forms. For this record DFT relaxed all but the 56 held atoms of the slab's 147 (Si₃₅H₂₈O₈₄), in a periodic cell of 12.88 by 12.88 Å at 120° (1.44 nm²) that is 27.5 Å high.", "dft": "Plane-wave PAW DFT, with a cutoff of 570 eV (around which the plane waves fade out), the Γ point alone, Gaussian smearing of 0.01 eV and a dipole correction. Each gas is one molecule in a box, at the same cutoff. Structures were converged on r²SCAN+rVV10's own forces, to 0.03 eV/Å unless a doubt says otherwise, by our optimiser, in which a learned potential only chooses the next point. Each energy is then a single point with a search for lower electronic states, magnetic ones included. The values in HSE06-D3(BJ), rev-vdW-DF2, RPBE and ωB97M-V are such single points on r²SCAN+rVV10's structures, and not those methods' own minima or saddles. RPBE has no dispersion term, so can put a state that dispersion binds, as it does a large adsorbed molecule, far too high.", "search": "Paths were searched with the potential PET-MAD (PET-MAD-S 1.6, learned from r²SCAN without spin), with D3(BJ) added. From 2 choices of reacting atoms it relaxed 179 poses with the bonds half made, tried to climb from 30 of them to saddles, and drove the bonds from 16 other starts, and found 28 paths, repeats included. 5 of the lowest paths were then tried in DFT. Each saddle has a negative curvature in DFT, and was followed down on both sides. A lower path, or another reaction altogether, may exist. Any barrier between the gas and the path's start wasn't searched for in DFT. Beside those counts, a second search from 37 new starts, with another learned potential, offered DFT two further paths. The lowest product was also sought by a second search, from new starts. Adsorbed forms were then sought again, by 234 relaxations on PET-MAD, this time also keeping those in which a proton passes to a base. DFT relaxed none of the new forms. ", "clusters": "A value “on a cluster” is the slab's in ωB97M-V, plus the named method's less ωB97M-V's on H8F2O4Si2, which is cut from each structure around the reacting atoms, with H on its 4 cut bonds. A gas is its own cluster. Those runs are the DFT code's, all-electron and scalar-relativistic, with the functionals in x2c-TZVPPall with added diffuse functions, and with no counterpoise correction. CCSD(T) is on restricted Hartree–Fock orbitals, with a frozen core and frozen natural orbitals, in x2c-TZVPPall, and MP2 adds the step to x2c-QZVPPall with diffuse functions, without extrapolating. Whatever the cluster leaves out, such as most of a molecule's binding by dispersion, stays the hybrid's. As a test of the cut, the change from r²SCAN+rVV10 to ωB97M-V in the barrier differs by 0.12 eV between cluster and slab, or 8% of that value. The lowest product has a cluster of its own, around its reacting atoms and any other changed bonds, which is cut from the surface before the step too. No test of that cut is given.", "zero_point_terms": "They are harmonic, from the vibrations of 12 atoms at and around the reacting bonds, with all the others held.", "warnings": "The optimiser's points go through the program's interface for dynamics, which can warn of a trajectory's energy whenever the search jumps to an unrelated structure. A real change of electronic state at a given structure shows against its single point, and is then listed as a doubt."}, "known_errors": ["Where 17 saddles from the same search were set against experiments, mostly for small molecules on silicon and metals, r²SCAN+rVV10's energy from the gas was off by 0.38 eV on average (70% of their mean size), and too low in 16. Against seven measured activation energies of eliminations from silanes, halodisilanes and germanes in the gas, r²SCAN+rVV10 with zero-point terms was off by 0.18 eV on average (8%), and missed our mark on the changes between like reactions (0.28 eV off, or about 100% of their mean size). On those molecules ωB97M-V (7%) and CCSD(T) (5%) met our marks. The highest step of one atom's removal didn't predict the measured activation energies of eight whole etches of Si and SiO₂, and missed our mark. Three of those, all by halogens or their atoms, had a stage for which no path to a stable product was found, and the other five were off by 0.8 eV on average (about 80%).", "In a random 44 steps with a whole barrier, a harder search from another seed moved that by a mean 0.04 eV (3%), and lowered no highest saddle by over 0.05 eV, but in two it found only a barrier 0.3 or 0.5 eV (5 or 48%) higher. Of eight with a partial or stray path, it lowered one by 1.05 eV (75% of those barriers' mean). Of 11 with no barrier, it gave a saddle in one. ", "Energies are electronic ones, extrapolated to no smearing, with no zero-point, thermal or entropy terms and no spin–orbit coupling. They hold for this slab and coverage, and the slab's size wasn't varied for this case.", "A lower adsorbed form may still lie nearby. "], "doubts": ["Some of these results are doubtful; see the notes after them."], "reacting_bonds": {"mechanism_searched": "The reacting Si atom gains F, and the O atom from which it parts gains H. The proton goes by way of a second HF, which takes it and gives up one of its own.", "site_and_mechanism": "by a relay", "bonds_to_form": ["Si85–F148", "F150–H149", "O78–H151"], "bonds_to_break": ["F148–H149", "F150–H151", "Si85–O78"]}, "outcome": "Two saddles were found on the path. ", "values": [{"quantity": "barrier", "definition": "The energy of saddle 1 less that of the adsorbed complex. It's the path's largest rise from a minimum to a later saddle. The path itself starts 0.47 eV above the latter, and no barrier between those two was calculated.", "eV": {"r²SCAN+rVV10": 1.51, "CCSD(T) on a cluster": 1.62, "HSE06-D3(BJ)": 1.82, "rev-vdW-DF2": 1.68, "RPBE": 2.02, "ωB97M-V": 1.5}, "agreement": "The slab's 4 methods with dispersion span 0.32 eV, or 21% of r²SCAN+rVV10's value.", "zero_point_term_to_add_eV": {"r²SCAN+rVV10": -0.02}}, {"quantity": "saddle's energy from the gas", "definition": "The energy of saddle 1 less that of the reactants apart. It's negative where the saddle lies below the gas's level.", "eV": {"r²SCAN+rVV10": 0.35, "CCSD(T) on a cluster": 0.72, "HSE06-D3(BJ)": 0.71, "rev-vdW-DF2": 0.57, "RPBE": 1.42, "ωB97M-V": 0.57}, "agreement": "The slab's 4 methods with dispersion agree on the sign, and span 0.36 eV, or 103% of r²SCAN+rVV10's value. RPBE, without dispersion, has the same sign as r²SCAN+rVV10.", "zero_point_term_to_add_eV": {"r²SCAN+rVV10": 0.15}}, {"quantity": "reverse barrier", "definition": "The energy of saddle 1 less that of the path's end. It's the largest such rise on the way back from the path's end.", "eV": {"r²SCAN+rVV10": 0.77, "CCSD(T) on a cluster": 0.95, "HSE06-D3(BJ)": 0.85, "rev-vdW-DF2": 0.72, "RPBE": 0.94, "ωB97M-V": 0.83}, "agreement": "The slab's 4 methods with dispersion span 0.13 eV, or 17% of r²SCAN+rVV10's value.", "zero_point_term_to_add_eV": {"r²SCAN+rVV10": -0.03}}, {"quantity": "adsorption energy", "definition": "The energy of the adsorbed complex less that of the reactants apart. It's negative where the gas binds, before it reacts. Only places near the reacting sites were searched.", "eV": {"r²SCAN+rVV10": -1.17, "CCSD(T) on a cluster": -0.9, "HSE06-D3(BJ)": -1.11, "rev-vdW-DF2": -1.1, "RPBE": -0.6, "ωB97M-V": -0.92}, "agreement": "The slab's 4 methods with dispersion agree on the sign, and span 0.25 eV, or 21% of r²SCAN+rVV10's value. RPBE, without dispersion, has the same sign as r²SCAN+rVV10.", "zero_point_term_to_add_eV": {"r²SCAN+rVV10": 0.17}}, {"quantity": "reaction energy", "definition": "The energy of the products apart less that of the reactants apart. It's negative where the step releases energy. The surface after was relaxed from this path's end, and may not be in its lowest form.", "eV": {"r²SCAN+rVV10": -0.02, "CCSD(T) on a cluster": 0.1, "HSE06-D3(BJ)": 0.12, "rev-vdW-DF2": 0.11, "RPBE": 0.43, "ωB97M-V": 0.07}, "agreement": "The slab's 4 methods with dispersion lie on both sides of zero, and span 0.14 eV.", "zero_point_term_to_add_eV": {"r²SCAN+rVV10": 0.11}}, {"quantity": "reaction energy to the lowest product found", "definition": "The same equation's energy, to the lowest product of a separate search over sites and conformers, which a learned potential proposed and DFT relaxed. No path to that product is given. This case's series take this value. Its route or site: by a relay. In it O77 is bonded to H151 and Si70; Si85 is bonded to F148, O78, O120 and O140; F148 is bonded to Si85; H151 is bonded to O77.", "eV": {"r²SCAN+rVV10": -0.29, "CCSD(T) on a cluster": -0.17, "HSE06-D3(BJ)": -0.12, "rev-vdW-DF2": -0.15, "RPBE": 0.07, "ωB97M-V": -0.21}, "agreement": "The slab's 4 methods with dispersion agree on the sign, and span 0.17 eV, or 59% of r²SCAN+rVV10's value. RPBE, without dispersion, has the opposite sign to r²SCAN+rVV10."}, {"quantity": "reaction energy before anything leaves", "definition": "The energy of the path's end less that of the reactants apart.", "eV": {"r²SCAN+rVV10": -0.42, "CCSD(T) on a cluster": -0.22, "HSE06-D3(BJ)": -0.14, "rev-vdW-DF2": -0.14, "RPBE": 0.48, "ωB97M-V": -0.26}, "agreement": "The slab's 4 methods with dispersion agree on the sign, and span 0.28 eV, or 67% of r²SCAN+rVV10's value. RPBE, without dispersion, has the opposite sign to r²SCAN+rVV10.", "zero_point_term_to_add_eV": {"r²SCAN+rVV10": 0.18}}, {"quantity": "desorption energy of what leaves", "definition": "The energy of the products apart less that of the path's end. It includes the surface's relaxation afterwards, and no barrier to it was searched for. In r²SCAN+rVV10 its surface after the step lies 0.27 eV above the lowest product found, so a better way to the gas may need up to that much less.", "eV": {"r²SCAN+rVV10": 0.4, "CCSD(T) on a cluster": 0.32, "HSE06-D3(BJ)": 0.26, "rev-vdW-DF2": 0.25, "RPBE": -0.06, "ωB97M-V": 0.33}, "agreement": "The slab's 4 methods with dispersion agree on the sign, and span 0.15 eV, or 38% of r²SCAN+rVV10's value. RPBE, without dispersion, has the opposite sign to r²SCAN+rVV10.", "zero_point_term_to_add_eV": {"r²SCAN+rVV10": -0.08}}], "rate_constants": {"about": "log₁₀ of rates in s⁻¹ over one saddle at one site, by harmonic transition-state theory. Each takes its method's energies, and r²SCAN+rVV10's quantum vibrations of the atoms that the zero-point terms cover, with those under 50 cm⁻¹ raised to that. The spread is that of the methods with dispersion. It isn't the whole error, since tunnelling, other paths, anharmonic motion and the other atoms' entropy are left out. None is given where a barrier is too low for the theory, or from a molecule that the method binds by under 3kT. They haven't been checked against measurements, and aren't rates of growth or etching.", "tables": [{"of": "From the adsorbed complex over saddle 1. The molecule can desorb instead, so this doesn't rank gases by how readily they react.", "rates": [{"celsius": 25, "log10_per_second": {"r²SCAN+rVV10": -13.4, "CCSD(T) on a cluster": -15.2, "HSE06-D3(BJ)": -18.6, "rev-vdW-DF2": -16.2, "RPBE": -22.0, "ωB97M-V": -13.2}, "spread_in_decades": 5.4}, {"celsius": 250, "log10_per_second": {"r²SCAN+rVV10": -2.6, "CCSD(T) on a cluster": -3.6, "HSE06-D3(BJ)": -5.5, "rev-vdW-DF2": -4.2, "RPBE": -7.5, "ωB97M-V": -2.4}, "spread_in_decades": 3.1}, {"celsius": 600, "log10_per_second": {"r²SCAN+rVV10": 3.2, "CCSD(T) on a cluster": 2.6, "HSE06-D3(BJ)": 1.4, "rev-vdW-DF2": 2.2, "RPBE": 0.3, "ωB97M-V": 3.3}, "spread_in_decades": 1.9}]}, {"of": "Backwards from the path's end over saddle 1. The molecule can desorb instead, so this doesn't rank gases by how readily they react.", "rates": [{"celsius": 25, "log10_per_second": {"r²SCAN+rVV10": -0.4, "CCSD(T) on a cluster": -3.4, "HSE06-D3(BJ)": -1.8, "rev-vdW-DF2": 0.5, "RPBE": null, "ωB97M-V": -1.5}, "spread_in_decades": 3.9}, {"celsius": 250, "log10_per_second": {"r²SCAN+rVV10": 4.8, "CCSD(T) on a cluster": 3.0, "HSE06-D3(BJ)": 4.0, "rev-vdW-DF2": 5.3, "RPBE": null, "ωB97M-V": 4.1}, "spread_in_decades": 2.3}, {"celsius": 600, "log10_per_second": {"r²SCAN+rVV10": 7.4, "CCSD(T) on a cluster": 6.4, "HSE06-D3(BJ)": null, "rev-vdW-DF2": null, "RPBE": null, "ωB97M-V": 7.0}}]}]}, "notes": ["Where two minima follow each other on the path, the saddle between them wasn't located. They can differ in conformation or in bonding.", "No saddle was located between intermediate 1 and intermediate 2. But a chain of 14 DFT points joins them, in steps of at most 0.45 Å for an atom and 0.15 Å for a bond, and in r²SCAN+rVV10 its top lies at +0.36 eV, against +0.35 eV for saddle 1.", "No saddle was located between intermediate 3 and the path's end. But a chain of 20 DFT points joins them, in steps of at most 0.45 Å for an atom and 0.15 Å for a bond, and in r²SCAN+rVV10 its top lies at +0.18 eV, against +0.35 eV for saddle 1."], "states": {"about": "All of these are r²SCAN+rVV10's, unless a key names another method. An atom's number is its place in the cell, and a bonded neighbour is any atom within about 1.3 times the sum of the covalent radii, which at a saddle can be a mere contact. Energies count from the surface before the step, with any arriving gas far away. An imaginary wavenumber is from DFT's curvature along a direction that the optimiser's model gave, so its size is a lower limit. Stiff vibrations are the harmonic ones above 1300 cm⁻¹, of the atoms around the reacting bonds alone. A slab's gap and edges are those of the whole thin slab at its k-points, surface states and underside included, so they aren't the material's own. Where a molecule has no bound empty level, its LUMO is a state of its box. The dipole is the whole cell's, and is positive where its positive end is on top.", "in_order": [{"state": "the surface before the step", "is": "a minimum", "lengths_Å": {"Si85–O78": 1.62}, "stiff_vibrations_per_cm": [3458, 3599], "bonded_neighbours_Å": {"O78": "Si66 1.62, Si85 1.62", "Si85": "O140 1.62, O78 1.62, O77 1.62, O120 1.64"}, "bader_charges_e": {"O78": -1.68, "Si85": 3.35}, "gap_eV": {"r²SCAN+rVV10": 6.47, "HSE06-D3(BJ)": 7.65}, "band_edges_from_the_vacuum_eV": {"r²SCAN+rVV10": {"highest_filled": -8.38, "lowest_empty": -1.91}, "HSE06-D3(BJ)": {"highest_filled": -9.3, "lowest_empty": -1.64}}, "dipole_e_Å": -0.06, "angles_deg": {"Si85–O78–Si66": 138}}, {"state": "the first arriving gas", "is": "a molecule of HF", "lengths_Å": {"F148–H149": 0.92}, "stiff_vibrations_per_cm": [4095], "bonded_neighbours_Å": {"F148": "H149 0.92", "H149": "F148 0.92"}, "bader_charges_e": {"F148": -0.72, "H149": 0.72}, "homo_lumo_gap_eV": {"r²SCAN+rVV10": 9.73, "HSE06-D3(BJ)": 10.74}}, {"state": "the second arriving gas", "is": "a molecule of HF", "lengths_Å": {"F150–H151": 0.92}, "stiff_vibrations_per_cm": [4095], "bonded_neighbours_Å": {"F150": "H151 0.92", "H151": "F150 0.92"}, "bader_charges_e": {"F150": -0.72, "H151": 0.72}, "homo_lumo_gap_eV": {"r²SCAN+rVV10": 9.73, "HSE06-D3(BJ)": 10.74}}, {"state": "the adsorbed complex", "is": "a minimum off the path, the lowest that was found with the gas whole, which may lie at another site", "energy_eV": -1.17, "lengths_Å": {"F150–H149": 4.37, "F148–H149": 0.97, "F150–H151": 0.97, "H149–O140": 1.5, "H151–O138": 1.5}, "stiff_vibrations_per_cm": [2983, 2987, 3220, 3369], "bonded_neighbours_Å": {"O138": "H145 0.99, Si90 1.63", "O140": "H147 0.99, Si85 1.63", "F148": "H149 0.97", "H149": "F148 0.97", "F150": "H151 0.97", "H151": "F150 0.97"}, "bader_charges_e": {"O138": -1.49, "O140": -1.5, "F148": -0.77, "H149": 0.74, "F150": -0.77, "H151": 0.74, "sum over the atoms from the gas": -0.06}, "gap_eV": {"r²SCAN+rVV10": 6.46, "HSE06-D3(BJ)": 7.65}, "dipole_e_Å": -0.37}, {"state": "the path's start", "is": "a minimum", "energy_eV": -0.7, "lengths_Å": {"Si85–F148": 4.07, "F150–H149": 1.66, "O78–H151": 1.52, "F148–H149": 0.94, "F150–H151": 0.97, "Si85–O78": 1.65}}, {"state": "saddle 1", "is": "a saddle", "energy_eV": 0.35, "lengths_Å": {"Si85–F148": 2.0, "F150–H149": 1.06, "O78–H151": 1.02, "F148–H149": 1.23, "F150–H151": 1.5, "Si85–O78": 1.77}, "angles_deg": {"H149–F148–Si85": 111, "O78–Si85–F148": 80, "F148–H149–F150": 157, "H151–F150–H149": 79, "F150–H151–O78": 166, "Si85–O78–H151": 108}, "imaginary_wavenumber_per_cm": 156, "stiff_vibrations_per_cm": [1573, 1878, 2844, 3488, 3767], "bonded_neighbours_Å": {"O78": "H151 1.02, Si66 1.71, Si85 1.77", "Si85": "O140 1.62, O120 1.63, O77 1.67, O78 1.77, F148 2.00", "F148": "H149 1.23, Si85 2.00", "H149": "F150 1.06, F148 1.23", "F150": "H149 1.06", "H151": "O78 1.02"}, "bader_charges_e": {"O78": -1.56, "Si85": 3.33, "F148": -0.81, "H149": 0.73, "F150": -0.77, "H151": 0.68}, "gap_eV": {"r²SCAN+rVV10": 6.29, "HSE06-D3(BJ)": 7.47}, "dipole_e_Å": -0.1}, {"state": "intermediate 1", "is": "a minimum", "energy_eV": 0.33, "lengths_Å": {"Si85–F148": 1.84, "F150–H149": 0.99, "O78–H151": 0.99, "F148–H149": 1.37, "F150–H151": 1.66, "Si85–O78": 1.81}}, {"state": "intermediate 2", "is": "a minimum", "energy_eV": 0.26, "lengths_Å": {"Si85–F148": 1.77, "F150–H149": 0.96, "O78–H151": 0.99, "F148–H149": 1.49, "F150–H151": 2.82, "Si85–O78": 1.83}}, {"state": "saddle 2", "is": "a saddle", "energy_eV": 0.33, "lengths_Å": {"Si85–F148": 1.76, "F150–H149": 0.96, "O78–H151": 0.98, "F148–H149": 1.53, "F150–H151": 3.72, "Si85–O78": 1.85}, "angles_deg": {"H149–F148–Si85": 135, "O78–Si85–F148": 79, "F148–H149–F150": 168, "H151–F150–H149": 38, "F150–H151–O78": 97, "Si85–O78–H151": 104}, "imaginary_wavenumber_per_cm": 99, "stiff_vibrations_per_cm": [1323, 3363, 3416, 3558, 3696], "bonded_neighbours_Å": {"O78": "H151 0.98, Si66 1.69, Si85 1.85", "Si85": "O140 1.62, O120 1.64, O77 1.71, O78 1.85, F148 1.76", "F148": "Si85 1.76", "H149": "F150 0.96", "F150": "H149 0.96", "H151": "O78 0.98"}, "bader_charges_e": {"O78": -1.51, "Si85": 3.35, "F148": -0.86, "H149": 0.76, "F150": -0.78, "H151": 0.65}, "gap_eV": {"r²SCAN+rVV10": 5.9, "HSE06-D3(BJ)": 7.1}, "dipole_e_Å": -0.19}, {"state": "intermediate 3", "is": "a minimum", "energy_eV": 0.18, "lengths_Å": {"Si85–F148": 1.7, "F150–H149": 0.95, "O78–H151": 0.98, "F148–H149": 1.59, "F150–H151": 4.44, "Si85–O78": 1.96}}, {"state": "the path's end", "is": "a minimum", "energy_eV": -0.42, "lengths_Å": {"Si85–F148": 1.61, "F150–H149": 0.94, "O78–H151": 0.97, "F148–H149": 1.61, "F150–H151": 3.78, "Si85–O78": 2.89}, "stiff_vibrations_per_cm": [3384, 3602, 3667, 3756], "bonded_neighbours_Å": {"O78": "H151 0.97, Si66 1.62", "Si85": "O120 1.60, O140 1.61, O77 1.64, F148 1.61", "F148": "Si85 1.61", "H149": "F150 0.94", "F150": "H149 0.94", "H151": "O78 0.97"}, "bader_charges_e": {"O78": -1.45, "Si85": 3.34, "F148": -0.87, "H149": 0.76, "F150": -0.77, "H151": 0.62}, "gap_eV": {"r²SCAN+rVV10": 6.36, "HSE06-D3(BJ)": 7.55}, "dipole_e_Å": -0.19}, {"state": "the surface after the step", "is": "a minimum", "lengths_Å": {"Si85–F148": 1.6, "O78–H151": 0.97, "Si85–O78": 2.82}, "stiff_vibrations_per_cm": [3443, 3574, 3741], "bonded_neighbours_Å": {"O78": "H151 0.97, Si66 1.62", "Si85": "F148 1.60, O120 1.60, O140 1.62, O77 1.65", "F148": "Si85 1.60", "H151": "O78 0.97"}, "bader_charges_e": {"O78": -1.45, "Si85": 3.35, "F148": -0.87, "H151": 0.62}, "gap_eV": {"r²SCAN+rVV10": 6.29, "HSE06-D3(BJ)": 7.5}, "band_edges_from_the_vacuum_eV": {"r²SCAN+rVV10": {"highest_filled": -8.41, "lowest_empty": -2.12}, "HSE06-D3(BJ)": {"highest_filled": -9.35, "lowest_empty": -1.85}}, "dipole_e_Å": -0.24}, {"state": "the leaving gas", "is": "a molecule of HF", "lengths_Å": {"F150–H149": 0.92}, "stiff_vibrations_per_cm": [4092], "bonded_neighbours_Å": {"H149": "F150 0.92", "F150": "H149 0.92"}, "bader_charges_e": {"H149": 0.72, "F150": -0.72}, "homo_lumo_gap_eV": {"r²SCAN+rVV10": 9.74, "HSE06-D3(BJ)": 10.74}}]}, "structures": {"about": "Positions in Å of the reacting groups and the atoms that hold them, with the vacuum along +z. The minima and saddles are r²SCAN+rVV10's. The slab is periodic in its plane, so two bonded atoms may be printed a cell apart.", "the path's start": "Si66 4.17 1.00 12.55; O77 1.52 -1.02 12.89; O78 3.64 0.16 13.86; Si85 2.35 -0.78 14.26; O120 1.44 0.12 15.27; O140 3.04 -2.06 14.91; F148 4.79 -1.33 17.46; H149 4.50 -0.51 17.11; F150 4.37 0.84 16.14; H151 4.13 0.58 15.23", "saddle 1": "Si66 4.16 1.03 12.51; O77 1.54 -0.90 12.99; O78 3.64 0.15 13.89; Si85 2.37 -0.94 14.44; O120 1.37 -0.12 15.43; O140 2.71 -2.52 14.40; F148 3.57 -0.99 16.04; H149 4.01 0.13 16.28; F150 4.41 1.09 16.07; H151 4.01 0.64 14.70", "saddle 2": "Si66 4.17 0.99 12.43; O77 1.50 -0.90 13.12; O78 3.80 -0.18 13.59; Si85 2.38 -0.83 14.59; O120 1.23 -0.01 15.44; O140 2.85 -2.38 14.67; F148 3.49 -0.34 15.87; H149 3.76 0.96 16.62; F150 4.13 1.74 17.04; H151 4.60 -0.47 14.09", "the path's end": "Si66 4.19 0.93 12.44; O77 1.30 -1.12 13.41; O78 4.00 -0.27 13.52; Si85 1.72 -1.26 14.99; O120 0.55 -1.72 15.99; O140 3.03 -2.17 15.21; F148 2.11 0.23 15.43; H149 3.59 0.68 15.89; F150 4.42 0.94 16.24; H151 3.81 -1.14 13.14"}, "notes_on_the_results": {"doubts": ["The path's start lies 0.47 eV above the adsorbed complex. No path up to it was converged, so a higher saddle may lie there."]}, "run_times": ["search for the lowest product with the learned potential PET-MAD and D3(BJ), 2 runs (149 to 151 atoms): 712 to 820 s each on 16 vCPUs (AMD EPYC).", "search for the step's paths with the learned potential PET-MAD and D3(BJ) (151 atoms): 10,493 s on 16 vCPUs (AMD EPYC).", "starts for a second search with the learned potential PET-MAD and D3(BJ) (151 atoms): 751 s on 8 vCPUs (AMD EPYC).", "searches for saddles and their ends with a learned potential, and not DFT (151 atoms): 79 s on one shared H100.", "single points on a second search's paths with the learned potential PET-MAD and D3(BJ) (151 atoms): 277 s on 4 vCPUs (AMD EPYC).", "r²SCAN+rVV10 relaxation, with the learned potential PET-MAD choosing the steps, 14 runs (147 to 151 atoms): 33 to 350 s each on 16 vCPUs (AMD EPYC, AMD EPYC 9755, Intel Xeon).", "r²SCAN+rVV10 single point, with a search for lower electronic states, 24 runs (147 to 151 atoms): 59 to 208 s each on 16 vCPUs (AMD EPYC, AMD EPYC 9755, Intel Xeon).", "r²SCAN+rVV10 relaxation of a molecule in the DFT code, with the learned potential PET-MAD choosing the steps, 3 runs (2 atoms): 11 to 20 s each on 8 vCPUs (AMD EPYC, AMD EPYC 9755).", "r²SCAN+rVV10 single point of a molecule in the DFT code, with a search for lower electronic states, 3 runs (2 atoms): 17 to 24 s each on 8 vCPUs (AMD EPYC, AMD EPYC 9755).", "r²SCAN+rVV10 search for saddles and their ends in the DFT code, with the learned potential PET-MAD choosing the steps (151 atoms): 4,925 s on 16 vCPUs (Intel Xeon).", "first guesses at the step's saddles with the learned potential PET-MAD and D3(BJ) (149 atoms): 344 s on 16 vCPUs (Intel Xeon).", "relaxations with a learned potential, and not DFT (149 atoms): 46 s on one shared H100.", "checks of the proposed structures with the learned potential PET-MAD and D3(BJ) (149 atoms): 18 s on 8 vCPUs (Intel Xeon).", "rev-vdW-DF2 single point, with a search for lower electronic states, 2 runs (147 to 149 atoms): 45 to 59 s each on 16 vCPUs (AMD EPYC).", "RPBE single point, with a search for lower electronic states, 2 runs (147 to 149 atoms): 22 to 32 s each on 16 vCPUs (AMD EPYC).", "HSE06-D3(BJ) single point, with a search for lower electronic states, 2 runs (147 to 149 atoms): 12 to 15 s each on one H200.", "ωB97M-V single point, with a search for lower electronic states, 2 runs (147 to 149 atoms): 25 to 27 s each on one H200.", "rev-vdW-DF2 single point of a molecule in the DFT code, with a search for lower electronic states, 3 runs (2 atoms): 9 to 11 s each on 8 vCPUs (AMD EPYC).", "RPBE single point of a molecule in the DFT code, with a search for lower electronic states, 3 runs (2 atoms): 5 to 7 s each on 8 vCPUs (AMD EPYC).", "HSE06-D3(BJ) single point of a molecule in the DFT code, with a search for lower electronic states, 3 runs (2 atoms): 12 to 15 s each on 8 vCPUs (AMD EPYC, AMD EPYC 9755).", "ωB97M-V single point of a molecule in the DFT code, with a search for lower electronic states, 3 runs (2 atoms): 30 to 72 s each on 8 vCPUs (AMD EPYC, AMD EPYC 9755).", "rev-vdW-DF2 single points on 4 structures in the DFT code, with a search for lower electronic states (151 atoms): 193 s on 16 vCPUs (AMD EPYC).", "RPBE single points on 4 structures in the DFT code, with a search for lower electronic states (151 atoms): 200 s on 16 vCPUs (Intel Xeon).", "HSE06-D3(BJ) single points on 4 structures in the DFT code, with a search for lower electronic states (151 atoms): 48 s on one H200.", "ωB97M-V single points on 4 structures in the DFT code, with a search for lower electronic states (151 atoms): 96 s on one H200.", "r²SCAN+rVV10 force constants by finite differences in the DFT code, 9 runs (147 to 151 atoms): 337 to 1,158 s each on 16 vCPUs (AMD EPYC, Intel Xeon 6975P-C).", "r²SCAN+rVV10 force constants by finite differences in the DFT code, 3 runs (2 atoms): 25 to 63 s each on 8 vCPUs (AMD EPYC, AMD EPYC 9755).", "search for adsorbed complexes with the learned potential PET-MAD and D3(BJ), 4 runs (151 atoms): 453 to 1,351 s each on 16 vCPUs (AMD EPYC).", "r²SCAN+rVV10 search for a saddle and its ends in the DFT code, with the learned potential PET-MAD choosing the steps, 3 runs (151 atoms): 304 to 1,916 s each on 16 vCPUs (AMD EPYC, Intel Xeon Platinum 8488C).", "r²SCAN+rVV10 chain of points between two minima in the DFT code, with the learned potential PET-MAD choosing the steps, 3 runs (151 atoms): 683 to 2,148 s each on 16 vCPUs (Intel Xeon 6975P-C, Intel Xeon Platinum 8488C).", "rev-vdW-DF2 single points on 5 structures in the DFT code, with a search for lower electronic states (151 atoms): 1,194 s on 16 vCPUs (Intel Xeon 6975P-C).", "RPBE single points on 5 structures in the DFT code, with a search for lower electronic states (151 atoms): 226 s on 16 vCPUs (Intel Xeon 6975P-C).", "HSE06-D3(BJ) single points on 5 structures in the DFT code, with a search for lower electronic states (151 atoms): 75 s on one H100.", "ωB97M-V single points on 5 structures in the DFT code, with a search for lower electronic states (151 atoms): 189 s on one H100.", "single points of a molecule or a capped cluster in HSE06-D3(BJ), ωB97M-V, r²SCAN+rVV10, in a triple-zeta basis, in the DFT code, 10 runs (2 to 16 atoms): 3 to 14 s each on 8 vCPUs (AMD EPYC, AMD EPYC 9755, Intel Xeon).", "CCSD(T) of a molecule or a capped cluster in a triple-zeta basis, with MP2 in a quadruple-zeta one, in the DFT code, 8 runs (12 to 16 atoms): 19 to 87 s each on 16 vCPUs (AMD EPYC, AMD EPYC 9755).", "CCSD(T) of a molecule or a capped cluster in a triple-zeta basis, with MP2 in a quadruple-zeta one, in the DFT code, 2 runs (2 atoms): 4 s each on 8 vCPUs (AMD EPYC)."]}